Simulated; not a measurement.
{"formula": "Rb2HgSnTe4", "space_group": "I-42m", "property": "Seebeck coefficient against doping and temperature", "of": {"carriers": "electrons"}, "method": {"name": "Boltzmann equation at a constant relaxation time, on r²SCAN's bands with spin–orbit coupling and without rVV10", "program": "The DFT code and BoltzTraP2 26.3.1", "known_error": "In our tests on 18 doped crystals with gaps under 1 eV in r²SCAN, it missed 76 measured coefficients by 24 μV/K in the median, and nine in ten by under 100."}, "notes": ["BoltzTraP2 interpolated the bands from 107 k-points that symmetry leaves distinct, and misses further points near the edges by about 2 meV.", "The undoped values hang on the gap, and the coefficient above all on the assumption that electrons and holes have the same relaxation time. At 300 and 600 K they hold only for a perfect crystal, since a real one's defects can outnumber so few carriers. At 300 K the coefficient can be tens of μV/K off, since the sums count no state over 18 kT from the Fermi level.", "Each mass is that of one parabolic band with as many electrons and the same conductivity or Seebeck coefficient. Those are of the electrons alone, and count the undoped crystal's own among them.", "The values without an axis are for grains of all orientations side by side.", "While one sign of carrier conducts, the coefficient depends on how the relaxation time changes with energy, and not on its length. The second set of values has scattering in proportion to the density of states, which in doped crystals missed measurements by more, nearly always falling short, and sometimes had the wrong sign.", "Doping only moves the Fermi level in the static crystal's bands, which is crude at 10²¹ per cm³. Phonon drag and polarons are left out, and whether the crystal can be so doped or so heated isn't calculated.", "The remaining notes are on the crystal's structure and ground state.", "Without spin–orbit coupling, a narrow gap in r²SCAN+rVV10 of a compound of Sb, Te, Hg or Tl can be too wide as well as too narrow.", "With spin–orbit coupling a gap in r²SCAN+rVV10 is usually too narrow, so it needn't be nearer the real one than the gap without."], "caution": "Some of these results are doubtful; see the notes after them.", "structure": {"cell": {"a": 8.789, "c": 7.418}, "sites": [["Rb", "4c", 0, 0.5, 0], ["Hg", "2a", 0, 0, 0], ["Sn", "2b", 0, 0, 0.5], ["Te", "8i", 0.1726, 0.1726, 0.2615]], "relaxed_in": "r²SCAN+rVV10", "starting_structure": "a measured one from the Crystallography Open Database"}, "values": {"net_doping_per_cm3": [1e+18, 1e+19, 1e+20, 1e+21], "seebeck_coefficient_microvolt_per_K": {"300 K": [-339, -156, -44, null], "600 K": [-427, -239, -93, null], "900 K": [-305, -298, -148, null]}, "seebeck_coefficient_with_scattering_by_density_of_states_microvolt_per_K": {"300 K": [-291, -114, -16, null], "600 K": [-374, -184, -35, null], "900 K": [-352, -230, -61, null]}, "seebeck_coefficient_by_axis_microvolt_per_K": {"a": {"300 K": [-340, -156, -44, null], "600 K": [-427, -238, -90, null], "900 K": [-310, -294, -141, null]}, "c": {"300 K": [-339, -156, -44, null], "600 K": [-428, -241, -99, null], "900 K": [-297, -304, -160, null]}}, "conductivity_over_relaxation_time_1e18_per_ohm_m_s": {"300 K": [0.089, 0.88, 7.2, null], "600 K": [0.084, 0.82, 6.9, null], "900 K": [0.17, 0.75, 6.3, null]}, "conductivity_over_relaxation_time_by_axis_1e18_per_ohm_m_s": {"a": {"300 K": [0.087, 0.85, 7.0, null], "600 K": [0.081, 0.79, 6.6, null], "900 K": [0.16, 0.72, 5.9, null]}, "c": {"300 K": [0.094, 0.92, 7.7, null], "600 K": [0.089, 0.86, 7.4, null], "900 K": [0.18, 0.81, 7.0, null]}}, "undoped_seebeck_coefficient_microvolt_per_K": {"300 K": -580, "600 K": -315, "900 K": -230}, "undoped_seebeck_coefficient_with_scattering_by_density_of_states_microvolt_per_K": {"300 K": -970, "600 K": -535, "900 K": -368}, "undoped_seebeck_coefficient_by_axis_microvolt_per_K": {"a": {"300 K": -539, "600 K": -323, "900 K": -240}, "c": {"300 K": -662, "600 K": -302, "900 K": -212}}, "undoped_conductivity_over_relaxation_time_1e18_per_ohm_m_s": {"300 K": 8.2e-06, "600 K": 0.0097, "900 K": 0.13}, "undoped_conductivity_over_relaxation_time_by_axis_1e18_per_ohm_m_s": {"a": {"300 K": 8.2e-06, "600 K": 0.0094, "900 K": 0.13}, "c": {"300 K": 8.3e-06, "600 K": 0.01, "900 K": 0.15}}, "undoped_carriers_of_each_sign_per_cm3": {"300 K": 70000000000000.0, "600 K": 9.1e+16, "900 K": 1.4e+18}, "fermi_level_above_the_conduction_band_bottom_eV": {"300 K": [-0.04, 0.04, 0.23, null], "600 K": [-0.13, 0.0, 0.21, null], "900 K": [-0.2, -0.06, 0.18, null]}, "conductivity_mass_in_electron_masses": {"300 K": [0.32, 0.32, 0.39, null], "600 K": [0.34, 0.35, 0.41, null], "900 K": [0.38, 0.39, 0.45, null]}, "seebeck_mass_in_electron_masses": {"300 K": [0.3, 0.3, 0.32, null], "600 K": [0.31, 0.31, 0.36, null], "900 K": [0.35, 0.35, 0.43, null]}, "highest_power_factor_over_relaxation_time_1e10_W_per_m_K2_s": {"300 K": 5.8, "600 K": 17, "900 K": 24}, "doping_at_that_power_factor_per_cm3": {"300 K": 6e+20, "600 K": 7e+20, "900 K": 7e+20}, "seebeck_coefficient_at_that_power_factor_microvolt_per_K": {"300 K": -45, "600 K": -73, "900 K": -94}, "with_a_coefficient_of_at_least_100_microvolt_per_K": {"highest_power_factor_over_relaxation_time_1e10_W_per_m_K2_s": {"300 K": 2.2, "600 K": 6.0, "900 K": 24}, "doping_at_that_power_factor_per_cm3": {"300 K": 1e+19, "600 K": 5e+19, "900 K": 6e+20}, "seebeck_coefficient_at_that_power_factor_microvolt_per_K": {"300 K": -138, "600 K": -124, "900 K": -100}}, "gap_of_these_bands_eV": 0.61}, "ground_state": {"method": "r²SCAN+rVV10", "program": "dft", "energy_above_hull_meV_per_atom": 0, "magnetic_order": "none"}, "notes_on_the_results": {"notes": ["The undoped crystal's own electrons and holes change the coefficient by 10 μV/K or more up to 10¹⁸ per cm³ at 900 K, and the second set's often at heavier doping and lower temperature too. Those values hang on the gap, and on giving electrons and holes the same relaxation time. r²SCAN usually makes a gap too narrow. HSE06 gives these bands a gap of 1.00 eV.", "The bands have a gap of 0.61 eV, against a gap of 0.82 eV without spin–orbit coupling.", "Within 0.3 eV of their bottom, the conduction bands have minima at the zone-boundary point k = (1, 0, 0) (one valley). Here k is in the reciprocal axes of the conventional cell. Valleys with a barrier of under 15 meV between them count as one.", "A null Seebeck coefficient at one doping is where the Fermi level would lie over 0.5 eV beyond the gap, which wasn't calculated.", "The highest power factor is sought among the dopings of 10¹⁷ to 10²¹ per cm³ that give the coefficient the carriers' own sign, and leave the Fermi level within 0.5 eV of the gap. At 300 and 600 K it is still rising at one of those limits. At 300, 600 and 900 K its coefficient is under 100 μV/K in size, so the carriers' own conduction of heat would leave a poor thermoelectric."]}, "run_times": {"this_property": ["r²SCAN single point, 2 runs (8 atoms): 11 s (32 k-points) and 14 s (5×5×5 k-mesh) on 4 vCPUs (AMD EPYC).", "r²SCAN single point with band energies, 3 runs (8 atoms, 32 k-points): from 11 s (bands at 9 k-points) to 20 s (bands at 38 k-points) on 4 vCPUs (AMD EPYC), summing to 43 s.", "r²SCAN+SOC single point with band energies, 3 runs (8 atoms, 32 k-points): from 11 s (bands at 18 k-points) to 25 s (bands at 94 k-points) on 16 vCPUs (AMD EPYC), summing to 50 s.", "BoltzTraP2, band interpolation and Boltzmann transport (8 atoms, 14 bands, 107 irreducible k-points): 6 s on 4 vCPUs (AMD EPYC).", "BoltzTraP2, band interpolation and search for valleys (8 atoms, 14 bands, 107 irreducible k-points): 3 s on 4 vCPUs (AMD EPYC).", "Together these used 18 vCPU-minutes."]}}